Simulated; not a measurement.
{"formula": "Ba2Cu", "space_group": "C2/m", "property": "orbital make-up of the electronic states", "method": {"name": "r²SCAN+rVV10, with Löwdin's projections of the states", "program": "our DFT code", "known_error": "In our tests on 61 crystals, our DFT code and VASP agreed within 0.05 eV on a centre and 1 point on a share nine times in ten, but another choice of orbitals often changes a share by 10 to 60% of itself, and typically moves a centre by 0.1 eV, or by 0.3 for an early metal's d and 0.7 for a metal's p."}, "notes": ["Our DFT code projects the states on free atoms' orbitals, made orthogonal by Löwdin's method, and our own script averages over energy, so counts and shares are approximate.", "A shell's centre is the mean energy of the middle 80% of its filled states, over all its element's atoms, and its marks are the means around their 10% and 90% points. Its count includes its share of the bonds, so a formally empty shell has one too.", "Energies are from the Fermi level, and states are counted down to −12 eV, or −17 for Ba 5p. A shell may have gaps between its marks, so its centre is a mean and needn't be a level. Weight in a distant band can pull a mark far out, and the centre too.", "These states are calculated without spin–orbit coupling, which would split Ba 5p.", "The remaining notes are on the crystal's structure and ground state.", "r²SCAN+rVV10 can give a metal moments that are too large, or that the real one lacks, and can choose the wrong order."], "structure": {"cell": {"a": 16.4, "b": 4.487, "c": 7.256, "beta": 101.68}, "sites": [["Ba", "4i", 0.0878, 0, 0.2724], ["Ba", "4i", 0.3402, 0, 0.2086], ["Cu", "4i", 0.26, 0, 0.575]], "relaxed_in": "r²SCAN+rVV10", "starting_structure": "a calculated one from the Alexandria database"}, "values": {"filled_shells": {"Ba 5p": {"electrons_per_atom": 6.0, "centre_eV": -14.47, "lower_mark_eV": -14.7, "upper_mark_eV": -14.3}, "Cu 3d": {"electrons_per_atom": 9.9, "centre_eV": -2.98, "lower_mark_eV": -3.5, "upper_mark_eV": -2.4}}, "shares_at_the_fermi_level_percent": null}, "ground_state": {"method": "r²SCAN+rVV10", "program": "our DFT code", "energy_above_hull_meV_per_atom": 21, "magnetic_order": "ferromagnetic"}, "notes_on_the_results": {"notes": ["A run for this analysis departs from the ground state's: a moment differs by 0.25 μB. So one of the two isn't converged, or they are in different states. For that reason its figures, which follow, don't count as the crystal's values. States at the Fermi level, per eV and per atom of each element: Ba 5d 1.086 and Cu 3d 0.059. So the states there are 74% Ba 5d, 2% Cu 3d and 23% in other orbitals. The d shell of Ba is wide enough to take in part of its neighbours' states, so its share can be too high. All the states, of both spins, per eV and atom: 0.972 at the Fermi level. Below it they average 0.798 over 0.3 eV and 0.676 over 1.5 eV, and above it 1.030 and 1.432. Within 1.5 eV of the Fermi level, and averaged over about 0.1 eV, that density is highest (1.79) at +0.70 eV. It is lowest (0.49) at −1.05 eV."]}, "run_times": {"this_property": ["Our DFT code, r²SCAN+rVV10 single point with density of states, 2 runs (6 atoms, 320 k-points, 2,250-point k-mesh for the density of states, spin-polarised): 3.2 to 3.5 min each on 16 vCPUs (AMD EPYC).", "Our DFT code, r²SCAN+rVV10 single point with density of states, 2 runs (6 atoms, 1,352 k-points, 2,250-point k-mesh for the density of states, spin-polarised): 5.5 to 9.2 min each on 32 vCPUs.", "Together these used 9.7 vCPU-hours.", "Of these, the runs added for the analysis of the shells (methods run: r²SCAN+rVV10) used 5.9 vCPU-hours.", "Of these, the runs added for the analysis of the Fermi level (methods run: r²SCAN+rVV10) used 3.8 vCPU-hours.", "A calculation may also rest on runs that weren't added for it."]}}